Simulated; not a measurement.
{"fragment": "Hdmap", "formula": "C5H13NO", "abbreviations": {"Hdmap": "1-dimethylamino-2-propanol, C5H13NO"}, "face": "Ni₂Al₃(10-11)", "about": "Part of a network of reactions for the thermal atomic layer deposition of Ni2Al3 on itself. The slab was cut from the crystal at rev-vdW-DF2's lattice (a = 4.023, c = 4.895 Å), and is 8.5 Å thick, with its lowest 56% of atoms held and Al outermost. In rev-vdW-DF2 it had the lowest surface energy of 27 endings of 9 low-index faces that aren't polar, each in its smallest cell, at chemical potentials midway between those of the film's equilibria with its two neighbouring solids. In rev-vdW-DF2's tests of this slab with Cl, CO and an adatom, a finer k-mesh than the energies' moved an energy of adsorption by up to 0.01 eV (0.9%), a wider cell (where the site was the same) by 0.01 eV (0.9%), and more held layers by 0.04 eV (2.9%), where the percentages are of those energies' mean size.", "method": "Plane-wave PAW DFT. rev-vdW-DF2 made the structures and vibrations, from starts that learned potentials proposed, and r²SCAN+rVV10, optB88-vdW and RPBE are single points on those structures. optB88-vdW is close kin to rev-vdW-DF2, so their agreement shows little, and RPBE has no dispersion, so it binds large fragments too weakly. A star marks what is adsorbed. Each fragment is alone in its cell on a clean face, where a film that grows is crowded and rough. Energies are electronic, with no zero-point energy unless they say so. The slab is Al60Ni30, with its lowest 50 atoms held, in a cell of 1.21 nm² by 27.5 Å, with a dipole correction. Its k-mesh is 2×2 shifted for structures and 3×3 for energies, which are extrapolated from a Gaussian smearing of 0.2 eV. Each energy had a search for lower electronic states. rev-vdW-DF2's also tested for a magnet, and the other methods have spin only where it found one. Free molecules and solids were relaxed in rev-vdW-DF2 too, in cells and meshes of their own, and each method has one cutoff for them and the slab. Atoms count as bonded within 1.22 times the sum of their covalent radii plus 0.1 Å, and hollows of different stacking aren't told apart. Wavenumbers are with the slab held still, so by the reduced mass the stretch of a bond to one of its atoms is too low, by up to about half where that atom is much the lighter.", "search": "The learned potential PET-MAD relaxed 112 starts, which were made by docking it at random sites. It then tried 96 changes to the lowest. Another learned potential relaxed 144 more starts. DFT relaxed 4 of the proposed structures.", "known_errors": ["Against 9 binding energies of H, O and small molecules on Ru, Rh and Ir, derived from measurements, the mean absolute error was 0.33 eV (29% of the mean size) in rev-vdW-DF2, 0.49 (43%) in r²SCAN+rVV10, 0.33 (29%) in optB88-vdW and 0.29 (25%) in RPBE. In rev-vdW-DF2, all of them were too strong. RPBE's error is mostly that of NH₃ and two alkanes, which it binds too weakly or not at all. In rev-vdW-DF2, 7 differences between them of over 0.2 eV (0.61 on average) were 25% off, and 100% had the right sign. So rev-vdW-DF2 missed our pass mark (0.2 eV and 25%, with differences under 50% off and 85% right in sign). Trends between faces are barely tested. No measured case had a halogen, a precursor or a large ligand, or was on Mo or a compound.", "A random 75 early fragments were searched again, about three times as hard and from another seed. In rev-vdW-DF2 that found a state over 0.1 eV lower (3% of a mean formation energy) in 6 of them, by at most 0.8 eV. The larger ones among them had had about 50 to 65 starts on PET-MAD, where later ones have 112."], "first_starts_that_became_something_else_on_PET-MAD": {"CH3NH(CH3)CH2CH(CH3)O*": 7}, "adsorption_energy_eV": {"reaction": "Hdmap(g) → Hdmap*", "rev-vdW-DF2": -1.35, "r²SCAN+rVV10": -1.48, "optB88-vdW": -1.41, "RPBE": -0.14, "range": "1.34 eV, 122% of their mean size (0.13 eV without RPBE)", "signs": "agree"}, "formation_energy_eV": {"reaction": "5 CH4(g) + H2O(g) + NH3(g) → Hdmap* + 6 H2(g)", "rev-vdW-DF2": 3.17, "r²SCAN+rVV10": 3.6, "optB88-vdW": 3.07, "RPBE": 5.49, "range": "2.42 eV, 63% of their mean size (0.53 eV without RPBE)", "signs": "agree"}, "desorption": {"about": "Whole, by detailed balance with an ideal gas, assuming that every collision sticks with no barrier, on 15 sites a nm². It may react sooner. The adsorbate's atoms vibrate harmonically on a rigid slab, with imaginary modes and those under 50 cm⁻¹ raised to that, which understates the entropy of what is loosely bound.", "°C": [200, 300, 400], "rev-vdW-DF2_zero_point_change_on_adsorbing_eV": 0.03, "free_energy_of_adsorption_at_10_Pa_eV": {"rev-vdW-DF2": [0.1, 0.39, 0.68], "r²SCAN+rVV10": [-0.04, 0.26, 0.54], "optB88-vdW": [0.03, 0.32, 0.61]}, "log10_rate_constant_per_s": {"rev-vdW-DF2": [4.9, 7.3, 8.9], "r²SCAN+rVV10": [3.5, 6.1, 7.9], "optB88-vdW": [4.2, 6.7, 8.4], "range": [1.4, 1.2, 1.0]}, "unbound_at_this_structure_or_too_weakly_bound_for_a_rate_in": ["RPBE"]}, "in_rev-vdW-DF2": {"bonded": "O to 1 Al; N to 1 Al", "bonds_to_the_slab_Å": {"O7–Al(s)": [2.02], "N12–Al(s)": [2.29]}, "own_bonds_Å": {"C1–C5": 1.52, "C5–O7": 1.47, "C5–C9": 1.54, "C9–N12": 1.5, "N12–C13": 1.48, "N12–C17": 1.48}, "bader_charge_e": -0.32, "bader_charges_e": {"C1": 0.03, "C5": 0.41, "O7": -1.22, "C9": 0.27, "N12": -1.06, "C13": 0.28, "C17": 0.26}, "work_function_eV": {"clean": 3.87, "with_it": 2.61}, "largest_move_of_a_slab_atom_Å": 0.32, "wavenumbers_cm-1": "61 77 81 110 124 148 201 207 239 273 284 314 329 376 397 435 451 491 528 807 821 891 906 975 996 1011 1076 1082 1109 1124 1161 1197 1215 1271 1299 1350 1360 1367 1385 1406 1416 1421 1430 1437 1441 1443 1450 2844 2887 2890 2895 2901 2937 2973 2995 3007 3010 3027 3031 3345", "poses_and_their_eV_above_it_on_the_structures_mesh": [["O to 1 Al; N to 1 Al", 0.0], ["O to 1 Al; N to 1 Al", 0.03], ["O to 1 Al; N to 1 Al", 0.06]], "structure_Å": "C1 0.00 0.00 4.22; H2 -1.09 -0.09 4.09; H3 0.34 -0.83 4.86; H4 0.22 0.95 4.74; C5 0.70 -0.06 2.88; H6 0.44 -1.00 2.36; O7 0.11 0.96 2.01; H8 0.55 1.84 2.10; C9 2.23 0.08 2.98; H10 2.50 0.22 4.05; H11 2.57 0.98 2.44; N12 3.04 -1.07 2.47; C13 2.63 -2.33 3.15; H14 3.31 -3.13 2.85; H15 1.62 -2.62 2.84; H16 2.68 -2.19 4.25; C17 4.45 -0.80 2.87; H18 4.78 0.16 2.44; H19 4.53 -0.75 3.97; H20 5.09 -1.60 2.49; Al(s) -0.34 0.63 0.07; Al(s) 3.03 -1.34 0.20"}, "run_times": ["a search for a fragment's poses with the learned potential PET-MAD (110 atoms): 820 s on 16 vCPUs (AMD EPYC).", "relaxations with a learned potential, and not DFT (110 atoms): 37 s on one shared H100.", "rev-vdW-DF2 relaxation of a slab, 5 runs (90 to 110 atoms): 31 to 466 s each on 16 vCPUs (AMD EPYC, Intel Xeon).", "rev-vdW-DF2 single point on a slab, with a search for lower electronic states, 3 runs (90 to 110 atoms): 22 to 587 s each on 16 vCPUs (AMD EPYC, Intel Xeon).", "r²SCAN+rVV10 single point on a slab, with a search for lower electronic states, 2 runs (90 to 110 atoms): 137 to 209 s each on 16 vCPUs (AMD EPYC, Intel Xeon).", "optB88-vdW single point on a slab, with a search for lower electronic states, 2 runs (90 to 110 atoms): 123 to 198 s each on 16 vCPUs (Intel Xeon).", "RPBE single point on a slab, with a search for lower electronic states, 2 runs (90 to 110 atoms): 83 to 205 s each on 16 vCPUs (Intel Xeon).", "rev-vdW-DF2 force constants of an adsorbate by finite differences in the DFT code, 4 runs (110 atoms): 385 to 1,122 s each on 16 vCPUs (AMD EPYC, Intel Xeon)."]}